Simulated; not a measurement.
{"formula": "K3Cu3Th2S7", "space_group": "Cmcm", "property": "relaxed structure and ground state", "method": {"name": "rVV10", "program": "VASP 6.6.1", "in_general": "The crystal is relaxed with density functional theory in VASP, a plane-wave PAW code, using rVV10, a nonlocal van der Waals functional, with spin. DFT starts from a learned potential's guess (PET-MAD or PET-OMat) where that lies near the starting structure, and from the starting structure too where the guess goes far. A few collinear magnetic orders are tried wherever a moment survives, and the relaxation keeps the starting symmetry unless such an order lowers it. All this is at 0 K, for perfectly ordered crystals, without zero-point energy, spin–orbit coupling or a Hubbard U. VASP gives the energies, forces and stresses, and our own optimiser moves the atoms and the cell, with the stress corrected for the finite cutoff.", "caveats": ["Its structure was published in Pbcn, which lies within 0.1 Å of Cmcm, the group used here."]}, "notes": ["Thorium has no stable isotope, so this crystal is radioactive."], "structure": {"cell": {"a": 4.085, "b": 14.034, "c": 24.877}, "sites": [["K", "4c", 0, 0.0685, 0.25], ["K", "8f", 0, 0.4551, 0.5617], ["Cu", "4c", 0, 0.3422, 0.25], ["Cu", "8f", 0, 0.2624, 0.0373], ["Th", "8f", 0, 0.1905, 0.642], ["S", "4c", 0, 0.746, 0.25], ["S", "8f", 0, 0.1385, 0.5324], ["S", "8f", 0, 0.1786, 0.1202], ["S", "8f", 0, 0.4379, 0.1725]], "relaxed_in": "rVV10", "starting_structure": "a calculated one from the Materials Project", "before_relaxation": {"space_group": "Cmcm", "cell": {"a": 4.068, "b": 14.262, "c": 24.76}, "sites": [["K", "4c", 0, 0.0692, 0.25], ["K", "8f", 0, 0.4539, 0.5622], ["Cu", "4c", 0, 0.3406, 0.25], ["Cu", "8f", 0, 0.2633, 0.0376], ["Th", "8f", 0, 0.1908, 0.6419], ["S", "4c", 0, 0.7488, 0.25], ["S", "8f", 0, 0.1426, 0.5326], ["S", "8f", 0, 0.1825, 0.12], ["S", "8f", 0, 0.4334, 0.1726]]}}, "values": {"volume_Å3_per_atom": 23.77, "density_g_per_cm3": 4.64, "formation_energy_eV_per_atom": -1.392, "band_gap_eV": 1.35, "least_direct_gap_eV": 1.35, "magnetic_order": "none"}, "measured": ["Measured at an unlisted temperature, in space group Pbcn: a = 4.051 Å, b = 14.023 Å and c = 24.633 Å (Selby et al., Inorganic Chemistry, 2005; COD 4309517). The relaxed volume is 1.9% larger. The relaxed crystal is more symmetric than the measured one: its cell's shape differs by strains of up to 0.6%, and its atoms are displaced by up to 0.06 Å. The measured crystal has twice as many atoms in its primitive cell."], "notes_on_the_results": {"notes": ["Relaxed K₃Cu₃Th₂S₇: space group Cmcm, 30 atoms in the primitive cell, 23.77 Å³ per atom, 4.64 g/cm³", "Neighbours: K1 has 8 S (2 at 3.22, 4 at 3.35 and 2 at 3.58 Å). K2 has 7 S (2 at 3.13, 1 at 3.14 and 4 at 3.37 Å) and 1 K at 3.32 Å. Cu1 has 4 S (2 at 2.35 and 2 at 2.45 Å) and 4 Th at 3.41 Å [CuS₄ tetrahedron]. Cu2 has 4 S (1 at 2.37, 1 at 2.46 and 2 at 2.47 Å), 2 Cu at 2.78 Å and 2 Th at 3.37 Å [CuS₄ tetrahedron, angles 105 to 111°]. Th has 6 S (2 at 2.80, 1 at 2.82 and 3 at 2.83 Å) and 4 Cu (2 at 3.37 and 2 at 3.41 Å) [ThS₆ octahedron, angles 87 to 95°]. S1 has 2 Cu at 2.45 Å (113° apart), 2 Th at 2.83 Å and 2 K at 3.22 Å. S2 has 3 Cu (1 at 2.46 and 2 at 2.47 Å), 1 Th at 2.82 Å and 4 K at 3.37 Å. S3 has 1 Cu at 2.37 Å, 2 Th at 2.80 Å and 3 K (2 at 3.13 and 1 at 3.58 Å). S4 has 1 Cu at 2.35 Å, 2 Th at 2.83 Å and 3 K (1 at 3.14 and 2 at 3.35 Å). The shortest K–Cu distance is 3.66 Å.", "Formation energy: −1.392 eV per atom, from bcc K (space group Im-3m), fcc Cu (space group Fm-3m), fcc Th (space group Fm-3m) and orthorhombic S₈ (space group Fddd).", "Magnetism: no moments survive from a start with parallel spins.", "Band gap (rVV10): 1.35 eV, direct, at the zone-boundary point k = (0, 1, 0). Here k is in the reciprocal axes of the conventional cell."]}, "run_times": {"this_calculation": ["The learned potential PET-MAD, first guess at the structure, which DFT may not use (30 atoms): 20 s on 4 vCPUs (AMD EPYC).", "VASP, rVV10 single point, 2 runs (30 atoms): 4.7 min (12 k-points, spin-polarised, light settings) and 8.9 min (40 k-points) on 32 vCPUs (AMD EPYC).", "The learned potential PET-OMat, finite-difference Hessian to precondition DFT's relaxation (30 atoms): 10 s on 4 vCPUs (Intel Xeon).", "VASP, rVV10 relaxation (30 atoms, 12 k-points, 5 steps): 12 min on 32 vCPUs (AMD EPYC).", "VASP, rVV10 single point with band energies (30 atoms, 20 k-points, bands at 59 k-points): 14 min on 32 vCPUs (AMD EPYC).", "Together these used 21 vCPU-hours."]}}